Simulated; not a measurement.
{"formula": "Ca2Fe2O5", "space_group": "Pnma", "property": "band gap and magnetic moments under pressure", "method": {"name": "r²SCAN+U (U = 2.5 eV on Fe), from cells of slightly less and more volume with the shape and atoms relaxed, at 0 K", "program": "dft", "known_error": "In our tests of r²SCAN on nine mostly stiff crystals without moments, the gap's dE/d ln V was on average 1.0 eV from the measured one and its dE/dP 7 meV per GPa, though a soft crystal's error per GPa can be many times that, and those tests say nothing of a magnet's slopes."}, "notes": ["The remaining notes are on the crystal's structure and ground state.", "In our tests on oxides, the gap in r²SCAN with a U missed measured ones by 0.5 eV on average, and was about as often too wide as too narrow.", "r²SCAN+U can choose the wrong magnetic order, or give one to a crystal that really has none."], "values": {"gap_slope_with_pressure_meV_per_GPa": -23.1, "gap_slope_with_log_volume_eV": 3.17, "least_direct_gap_slope_with_log_volume_eV": 2.61, "log_moment_slope_with_log_volume": 0.09, "hydrostatic_bulk_modulus_GPa": 138}, "structure": {"cell": {"a": 5.449, "b": 14.69, "c": 5.594}, "sites": [["Ca", "8d", 0.0282, 0.1083, 0.4785], ["Fe", "4a", 0, 0, 0], ["Fe", "4c", 0.054, 0.25, 0.9361], ["O", "4c", 0.4002, 0.25, 0.8723], ["O", "8d", 0.0299, 0.6406, 0.9229], ["O", "8d", 0.2285, 0.5179, 0.2714]], "relaxed_in": "r²SCAN+U (U = 2.5 eV on Fe)", "starting_structure": "a measured one from the Crystallography Open Database"}, "ground_state": {"method": "r²SCAN+U", "program": "dft", "energy_above_hull_meV_per_atom": 0, "band_gap_eV": 2.21, "magnetic_order": "antiferromagnetic"}, "notes_on_the_results": {"notes": ["With 2% less and more volume (steps of 0.02 in ln V), and the shape and atoms relaxed, in the same magnetic order, the pressure changes by +2.87 and −2.63 GPa, which is a bulk modulus of 138 GPa. Each 1% of volume changes a by 0.37%, b by 0.36% and c by 0.28%.", "The r²SCAN+U gap changes by −64 meV when squeezed and by +63 meV when stretched, so dE/d ln V is 3.17 eV and dE/dP is −23.1 meV per GPa.", "The least direct gap changes by −54 meV when squeezed and by +51 meV when stretched, so its dE/d ln V is 2.61 eV and its dE/dP is −19.0 meV per GPa.", "The integral of the spin density's size, which is 0.98 μB per atom, changes by −0.19% when squeezed and by +0.17% when stretched, so d ln m/d ln V is 0.09."]}, "run_times": {"this_property": ["r²SCAN+U relaxation in a fixed cell, 6 runs (36 atoms, 100 k-points, spin-polarised): from 56 s (2 steps) to 1.9 min (3 steps) on 16 vCPUs (AMD EPYC), summing to 9.4 min.", "r²SCAN+U single point with band energies, 3 runs (36 atoms, 100 k-points, spin-polarised): from 83 s (bands at 69 k-points) to 2.2 min (bands at 75 k-points) on 16 vCPUs (AMD EPYC), summing to 5.4 min.", "Together these used 3.9 vCPU-hours."]}}